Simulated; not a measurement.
{"formula": "Ba2Mg4ZnIn3", "space_group": "P-4m2", "property": "relaxed structure and formation energy", "method": {"name": "r²SCAN", "program": "dft", "known_error": "On alloys and other crystals with few anions or none in our tests, it missed measured formation enthalpies by 0.05 eV per atom and volumes by 1.5% on average. Its competing phases and elements may have used any of our builds. Put on one zero, their energies agreed within 0.13 meV per atom in nine of ten, but about one magnetic run in fifty ended in another state."}, "notes": ["A learned potential took the relaxation's first steps, and DFT finished it. No distortion of lower symmetry was looked for, except any that an order of spins or orbitals brings, so the crystal may be unstable against one.", "The hull is built from a list of measured and predicted phases of these elements, in the same method. Most of those were relaxed by a learned potential and then loosely by DFT, which in a few left the potential's cell as it was.", "The states at the Fermi level are averaged over about 0.1 eV.", "A label such as Mg1 counts that element's sites, in the structure's order.", "Our list of phases has no other structure of this formula, so none was compared."], "structure": {"cell": {"a": 4.947, "c": 11.938}, "sites": [["Ba", "2g", 0, 0.5, 0.2554], ["Mg", "1a", 0, 0, 0], ["Mg", "1b", 0.5, 0.5, 0], ["Mg", "2g", 0, 0.5, 0.621], ["Zn", "1c", 0.5, 0.5, 0.5], ["In", "1d", 0, 0, 0.5], ["In", "2g", 0, 0.5, 0.8637]], "relaxed_in": "r²SCAN", "before_relaxation": {"source": "a calculated one from the Alexandria database", "space_group": "P-4m2", "cell": {"a": 5.027, "c": 11.71}, "sites": [["Ba", "2g", 0, 0.5, 0.2553], ["Mg", "1a", 0, 0, 0], ["Mg", "1b", 0.5, 0.5, 0], ["Mg", "2g", 0, 0.5, 0.6188], ["Zn", "1c", 0.5, 0.5, 0.5], ["In", "1d", 0, 0, 0.5], ["In", "2g", 0, 0.5, 0.8642]]}}, "values": {"formation_energy_eV_per_atom": -0.303, "energy_above_hull_meV_per_atom": 68, "cohesive_energy_eV_per_atom": 2.26, "band_gap_eV": 0.0, "states_at_fermi_level_per_eV_per_atom": 0.64, "unenhanced_sommerfeld_coefficient_mJ_per_K2_per_mol_of_atoms": 1.51, "density_g_per_cm3": 4.44, "volume_Å3_per_atom": 29.21, "magnetic_order": "none", "dimensions_of_bonding": 3, "is_polar": false, "nearest_neighbours_Å": {"Mg–In": 2.86, "Mg–Zn": 2.86, "Ba–In": 3.78}, "neighbours": {"Ba": "6 In (4 at 3.78 and 2 at 3.83 Å), 8 Mg (4 at 3.80 and 4 at 3.93 Å) and 2 Zn at 3.83 Å", "Mg1 and Mg2": "4 In at 2.96 Å, 4 Mg at 3.50 Å and 4 Ba at 3.93 Å [distorted cuboctahedron]", "Mg3": "2 Zn at 2.86 Å, 3 In (2 at 2.86 and 1 at 2.90 Å) and 4 Ba at 3.80 Å", "Zn": "4 Mg at 2.86 Å, 4 In at 3.50 Å and 4 Ba at 3.83 Å [distorted cuboctahedron]", "In1": "4 Mg at 2.86 Å, 4 Zn at 3.50 Å and 4 Ba at 3.83 Å", "In2": "5 Mg (1 at 2.90 and 4 at 2.96 Å) and 4 Ba at 3.78 Å"}, "lowest_mixture_of_other_formulas": [{"formula": "BaMg2In2", "space_group": "I4/mmm", "share_of_atoms": 0.582, "formation_energy_eV_per_atom": -0.421, "structure_is_from": "the Materials Project"}, {"formula": "BaMgIn", "space_group": "P4/nmm", "share_of_atoms": 0.201, "formation_energy_eV_per_atom": -0.439, "structure_is_from": "Alexandria"}, {"formula": "BaMg4Zn9", "space_group": "I4/mcm", "share_of_atoms": 0.134, "formation_energy_eV_per_atom": -0.204, "structure_is_by_analogy": true}, {"formula": "BaMg9Zn2", "space_group": "I4_1/amd", "share_of_atoms": 0.082, "formation_energy_eV_per_atom": -0.113, "structure_is_from": "Alexandria"}], "energy_above_that_mixture_meV_per_atom": 68}, "notes_on_the_results": {"notes": ["The formation energy is relative to bcc Ba, hcp Mg, hcp Zn and tetragonal In.", "No moments survive from a start with parallel spins."]}, "run_times": {"relaxation_and_ground_state": ["The learned potential PET-MAD, first guess at the structure, which DFT may not use (10 atoms): 10 s on 4 vCPUs (Intel Xeon).", "r²SCAN single point, 4 runs (10 atoms): from 10 s (100 k-points, light settings) to 32 s (294 k-points) on 4 vCPUs (AMD EPYC), summing to 83 s.", "r²SCAN relaxation, 2 runs (10 atoms): 10 s (128 k-points, 4 steps) and 19 s (294 k-points, 5 steps) on 16 vCPUs (AMD EPYC).", "r²SCAN single point with band energies (10 atoms, 144 k-points, bands at 102 k-points): 17 s on 16 vCPUs (AMD EPYC).", "Together these used 18 vCPU-minutes."]}}